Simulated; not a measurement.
{"formula": "CaTc2O8", "space_group": "P-3m1", "property": "effective masses", "method": {"name": "r²SCAN+rVV10 without spin–orbit coupling or phonons, as the bare bands' conductivity masses, averaged over each edge's carriers at 300 K", "program": "The DFT code and BoltzTraP2 26.3.1", "known_error": "We have no test on bands as narrow as its holes', whose masses depend strongly on the functional, and whose real carriers often hop as small polarons, while in our tests the electrons' masses of 12 semiconductors were 8% off HSE06's."}, "notes": ["A carrier's mass is the harmonic mean over directions.", "The distance to the next band is the least at one k-point, among the states within 0.1 eV of the edge.", "Coordinates of k are in the reciprocal axes of the conventional cell.", "The remaining notes are on the crystal's structure and ground state.", "The gap in r²SCAN+rVV10 is typically 20 to 30% too narrow, by our tests."], "caution": "The crystal's structure or ground state is in some doubt; see the notes after the results.", "structure": {"cell": {"a": 6.28, "c": 4.939}, "sites": [["Ca", "1a", 0, 0, 0], ["Tc", "2d", "1/3", "2/3", 0.3505], ["O", "2d", "1/3", "2/3", 0.6928], ["O", "6i", 0.183, 0.817, 0.2438]], "relaxed_in": "r²SCAN+rVV10", "starting_structure": "a calculated one from the Open Quantum Materials Database"}, "values": {"electron_mass_mₑ": 2.1, "electron_masses_by_direction_mₑ": {"in the ab plane": 2.0, "along c": 2.2}, "electron_density_of_states_mass_mₑ": 3.1, "effective_density_of_conduction_states_at_300_K_per_cm3": 1.4e+20, "conduction_bottom_at": "A", "distance_to_the_next_conduction_band_eV": 0.0, "hole_mass_mₑ": 4.9, "hole_masses_by_direction_mₑ": {"in the ab plane": 5.6, "along c": 4.0}, "hole_density_of_states_mass_mₑ": 14, "effective_density_of_valence_states_at_300_K_per_cm3": 1.3e+21, "valence_top_at": "near k = (0, 0.27, 0.39)", "distance_to_the_next_valence_band_eV": 0.0}, "ground_state": {"method": "r²SCAN+rVV10", "program": "dft", "energy_above_hull_meV_per_atom": 11, "magnetic_order": "none"}, "notes_on_the_results": {"notes": ["Two bands meet at the conduction bottom, to within 5 meV.", "The remaining notes are on the crystal's structure and ground state.", "The crystal's relaxation began in space group P-3 with 11 atoms in the primitive cell, and ended within 0.03 Å of the higher symmetry of space group P-3m1.", "The crystal lies 11 meV per atom above another structure of this formula, one built by analogy with a form of SrTc₂O₈, in space group R-3."]}, "run_times": {"this_property": ["r²SCAN+rVV10 single point with band energies, 3 runs (11 atoms, 80 k-points): from 7 s (bands at 1 k-point) to 22 s (bands at 53 k-points) on 4 vCPUs (Intel Xeon), summing to 37 s.", "r²SCAN+rVV10 single point with band energies, 3 runs (11 atoms, 80 k-points): from 9 s to 15 s (both of those: bands at 320 k-points) on 16 vCPUs (Intel Xeon), summing to 35 s.", "BoltzTraP2, band interpolation and Boltzmann transport (11 atoms, 12 bands, 250 irreducible k-points): 10 s on 4 vCPUs (AMD EPYC).", "Together these used 12 vCPU-minutes."]}}